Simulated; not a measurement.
{"series": "Loss of NCMe from MF3(NCMe) as a neutral molecule, in the gas", "what_changes": "the central atom, M", "about": "These values are gathered from the members' own records, and the series may have further members that aren't given here. A pair of members is compared in the methods that have both. The methods disagree on it if two put it in opposite orders, each by more than any stated margin, and it's otherwise too close to tell if one is within that margin. Signs are counted likewise. A percentage is null where the mean size is within the margin. Agreement between methods doesn't show that they're right.", "quantities": [{"quantity": "the reaction's enthalpy at 298 K, in kJ/mol", "methods_and_checks": ["Single points, in Gaussian bases, on PBE0-D3(BJ) structures, with shared vibrational and spin–orbit terms. CCSD(T) is in a triple-zeta basis, with MP2's correction to quadruple zeta. A member may never have been made. The check that follows covers only the members that are marked as within it. On 25 measured binding enthalpies of neutral ligands (mostly CO on transition metals, and amines and ethers on group 13), ωB97M-V is off by a mean of 13 kJ/mol (12%), and misses the marks that were set beforehand."], "members": [{"member": "BF3(NCMe)", "note": "It's within the check. ", "ωB97M-V": 29.2, "PBE0-D3(BJ)": 33.2, "r²SCAN-D4": 34.2, "ωB97M(2)": 27.6, "CCSD(T)": 26.2}, {"member": "AlF3(NCMe)", "note": "It's within the check. ", "ωB97M-V": 128.8, "PBE0-D3(BJ)": 132.0, "r²SCAN-D4": 135.4, "ωB97M(2)": 127.7, "CCSD(T)": 127.5}, {"member": "GaF3(NCMe)", "note": "It's within the check. ", "ωB97M-V": 109.6, "PBE0-D3(BJ)": 110.2, "r²SCAN-D4": 114.4, "ωB97M(2)": 110.5, "CCSD(T)": 113.0}, {"member": "InF3(NCMe)", "note": "It's within the check. ", "ωB97M-V": 105.8, "PBE0-D3(BJ)": 104.0, "r²SCAN-D4": 106.6, "ωB97M(2)": 107.1, "CCSD(T)": 107.5}], "agreement": {"margin": 4.0, "all methods": {"on_each_member's_sign": {"agree": 4, "disagree": 0}, "on_each_pair's_order": {"agree": 5, "disagree": 0, "too_close_to_tell": 1}}, "PBE0-D3(BJ) against ωB97M-V": {"on_each_member's_sign": {"agree": 4, "disagree": 0}, "on_each_pair's_order": {"agree": 5, "disagree": 0, "too_close_to_tell": 1}, "mean_difference": 1.5, "mean_absolute_difference_as_percent_of_the_mean_size": 2.6, "mean_absolute_difference_in_changes_between_members_as_percent_of_their_mean_size": 6.6}, "r²SCAN-D4 against ωB97M-V": {"on_each_member's_sign": {"agree": 4, "disagree": 0}, "on_each_pair's_order": {"agree": 5, "disagree": 0, "too_close_to_tell": 1}, "mean_difference": 4.3, "mean_absolute_difference_as_percent_of_the_mean_size": 4.6, "mean_absolute_difference_in_changes_between_members_as_percent_of_their_mean_size": 5.8}, "ωB97M(2) against ωB97M-V": {"on_each_member's_sign": {"agree": 4, "disagree": 0}, "on_each_pair's_order": {"agree": 5, "disagree": 0, "too_close_to_tell": 1}, "mean_difference": -0.125, "mean_absolute_difference_as_percent_of_the_mean_size": 1.3, "mean_absolute_difference_in_changes_between_members_as_percent_of_their_mean_size": 3.5}, "CCSD(T) against ωB97M-V": {"on_each_member's_sign": {"agree": 4, "disagree": 0}, "on_each_pair's_order": {"agree": 5, "disagree": 0, "too_close_to_tell": 1}, "mean_difference": 0.2, "mean_absolute_difference_as_percent_of_the_mean_size": 2.5, "mean_absolute_difference_in_changes_between_members_as_percent_of_their_mean_size": 7.3}}}, {"quantity": "the length of the bond that breaks, in Å", "methods_and_checks": ["Relaxed in PBE0-D3(BJ), in the DFT code. On 33 measured gas-phase bond lengths, PBE0-D3(BJ) is off by a mean of 0.009 Å (0.5%), and passes the marks that were set beforehand."], "members": [{"member": "BF3(NCMe)", "PBE0-D3(BJ)": 1.757}, {"member": "AlF3(NCMe)", "PBE0-D3(BJ)": 1.975}, {"member": "GaF3(NCMe)", "PBE0-D3(BJ)": 2.044}, {"member": "InF3(NCMe)", "PBE0-D3(BJ)": 2.263}]}]}